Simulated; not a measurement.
{"formula": "Li4NpS5", "space_group": "I4/m", "property": "effective masses", "method": {"name": "r²SCAN without spin–orbit coupling or phonons, as the bare bands' conductivity masses, averaged over each edge's carriers at 300 K", "program": "The DFT code and BoltzTraP2 26.3.1", "known_error": "We have no test on magnets or on bands as narrow as its electrons', whose masses depend strongly on the functional, and whose real carriers often hop as small polarons."}, "notes": ["A carrier's mass is the harmonic mean over directions.", "The distance to the next band is the least at one k-point, among the states within 0.1 eV of the edge.", "The masses are averaged over magnetic domains.", "The moments are held in their order, which a real crystal may have lost at 300 K. Another order, even of nearly the same energy, can halve or double a heavy mass.", "In reality an actinide's 5f bands are much changed by spin–orbit coupling and by correlation, which are left out, so the figures for any edge that is made of them are only a rough guide.", "The remaining notes are on the crystal's structure and ground state.", "A partly filled 5f shell has several states in r²SCAN, and a calculation can end in one that is up to 0.1 eV per atom above the lowest, with another gap and another ranking of the magnetic orders.", "The ground state's moments on neptunium are the spins alone, without the orbital moments that spin–orbit coupling brings. The real moments on neptunium, and their order, may be quite different, or they may vanish.", "r²SCAN puts the filled 5f levels of neptunium too high and the empty ones too low, so the real gap may be much wider than r²SCAN's.", "With spin–orbit coupling a gap in r²SCAN is usually too narrow, so it needn't be nearer the real one than the gap without.", "r²SCAN can choose the wrong magnetic order, or give one to a crystal that really has none."], "caution": "The crystal's structure or ground state is in some doubt; see the notes after the results.", "values": {"electron_mass_mₑ": 3.0, "electron_masses_by_direction_mₑ": {"in the ab plane": 7.2, "along c": 1.4}, "electron_density_of_states_mass_mₑ": 3.3, "effective_density_of_conduction_states_at_300_K_per_cm3": 1.5e+20, "distance_to_the_next_conduction_band_of_its_spin_eV": 0.07, "hole_mass_mₑ": 2.3, "hole_masses_by_direction_mₑ": {"in the ab plane": 2.9, "along c": 1.6}, "hole_density_of_states_mass_mₑ": 8.0, "effective_density_of_valence_states_at_300_K_per_cm3": 5.7e+20, "distance_to_the_next_valence_band_of_its_spin_eV": 0.0}, "structure": {"cell": {"a": 8.29, "c": 5.277}, "sites": [["Li", "8h", 0.2017, 0.3866, 0], ["Np", "2a", 0, 0, 0], ["S", "2b", 0, 0, 0.5], ["S", "8h", 0.0877, 0.7121, 0]], "relaxed_in": "r²SCAN", "starting_structure": "a calculated one from the Alexandria database"}, "ground_state": {"method": "r²SCAN", "program": "dft", "energy_above_hull_meV_per_atom": 70, "magnetic_order": "antiferromagnetic", "kind_of_order_is_decided_in_this_method": false}, "notes_on_the_results": {"notes": ["The magnetic cell is twice as large as the crystal's primitive cell. That folds the bands, so the next band can be the same one, brought from another wavevector.", "The remaining notes are on the crystal's structure and ground state.", "The magnetic order is undecided, since the states that were compared may fill their orbitals differently."]}, "run_times": {"this_property": ["r²SCAN single point with band energies, 6 runs (20 atoms, 120 k-points, spin-polarised): from 43 s (bands at 1 k-point) to 1.9 min (bands at 320 k-points) on 16 vCPUs (Intel Xeon), summing to 8.5 min.", "BoltzTraP2, band interpolation and Boltzmann transport (20 atoms, 16 bands, 609 irreducible k-points): 11 s on 4 vCPUs (Intel Xeon).", "Together these used 2.3 vCPU-hours."]}}